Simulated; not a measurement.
{"formula": "Ba2PdAg", "space_group": "P4/mmm", "property": "Bader charges", "method": {"name": "r²SCAN, with Bader's analysis of the density", "program": "our DFT code", "known_error": "In our tests on over 100 crystals, our DFT code's and VASP's mean charges of an element differed by 0.01 e in the median, and by about 0.3 e at most, in perchlorates, where our DFT code's match a calculation with all the electrons."}, "notes": ["A Bader charge is not an oxidation state: in a salt it's usually smaller, and in an alloy it also counts how the atoms share the space.", "Our own script averages the atoms' charges, and gives any maximum of the density on a bond between two like atoms of a non-metal or metalloid to those atoms.", "Electrons between the atoms, as in an electride, count as an atom's unless the density has a maximum there."], "caution": "The crystal's structure or ground state is in some doubt; see the notes after the results.", "values": {"mean_charges_e": {"Ba": 1.15, "Pd": -1.31, "Ag": -0.98}, "mean_basin_volumes_Å3": {"Ba": 28.1, "Pd": 33.1, "Ag": 35.5}}, "structure": {"cell": {"a": 3.953, "c": 7.98}, "sites": [["Ba", "2g", 0, 0, 0.2326], ["Pd", "1c", 0.5, 0.5, 0], ["Ag", "1d", 0.5, 0.5, 0.5]], "relaxed_in": "r²SCAN", "starting_structure": "a calculated one from the Alexandria database"}, "ground_state": {"method": "r²SCAN", "program": "our DFT code", "energy_above_hull_meV_per_atom": 35, "magnetic_order": "none"}, "notes_on_the_results": {"notes": ["The remaining notes are on the crystal's structure and ground state.", "Another structure of this formula, one from OQMD in space group P2_1/m, lies 33 meV per atom below the crystal."]}, "run_times": {"this_property": ["Our DFT code, r²SCAN single point with Bader charges (4 atoms, 1,690 k-points): 29 s on 4 vCPUs (Intel Xeon)."]}}